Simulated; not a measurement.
{"formula": "ZnCN2", "space_group": "R-3m", "property": "Seebeck coefficient against doping and temperature", "of": {"carriers": "electrons"}, "method": {"name": "Boltzmann equation at a constant relaxation time, on r²SCAN's bands with spin–orbit coupling", "program": "The DFT code and BoltzTraP2 26.3.1", "known_error": "In our only tests with gaps over 1 eV in r²SCAN, on three oxides and TiCoSb, whose gaps reach 2.2 eV, it fell short of all 14 measured coefficients, typically by a third."}, "notes": ["BoltzTraP2 interpolated the bands from 494 k-points that symmetry leaves distinct, and misses further points near the edges by about 1 meV.", "Each mass is that of one parabolic band with as many electrons and the same conductivity or Seebeck coefficient.", "The values without an axis are for grains of all orientations side by side.", "While one sign of carrier conducts, the coefficient depends on how the relaxation time changes with energy, and not on its length. The second set of values has scattering in proportion to the density of states, which in doped crystals missed measurements by more, nearly always falling short, and sometimes had the wrong sign.", "The highest power factor is sought among the dopings of 10¹⁷ to 10²¹ per cm³ that give the coefficient the carriers' own sign, and leave the Fermi level within 0.5 eV of the gap.", "Doping only moves the Fermi level in the static crystal's bands, which is crude at 10²¹ per cm³. Phonon drag and polarons are left out, and whether the crystal can be so doped or so heated isn't calculated.", "The remaining notes are on the crystal's structure and ground state.", "The gap in r²SCAN is typically 20 to 30% too narrow, by our tests."], "structure": {"cell": {"a": 3.238, "c": 14.001}, "sites": [["Zn", "3a", 0, 0, 0], ["C", "3b", 0, 0, 0.5], ["N", "6c", 0, 0, 0.4125]], "relaxed_in": "r²SCAN", "starting_structure": "a calculated one from the Open Quantum Materials Database"}, "values": {"net_doping_per_cm3": [1e+18, 1e+19, 1e+20, 1e+21], "seebeck_coefficient_microvolt_per_K": {"300 K": [-541, -344, -160, -44], "600 K": [-631, -434, -241, -85], "900 K": [-684, -486, -291, -119]}, "seebeck_coefficient_with_scattering_by_density_of_states_microvolt_per_K": {"300 K": [-492, -297, -123, -27], "600 K": [-584, -387, -197, -56], "900 K": [-636, -439, -245, -82]}, "seebeck_coefficient_by_axis_microvolt_per_K": {"a": {"300 K": [-540, -343, -159, -43], "600 K": [-630, -432, -239, -83], "900 K": [-682, -484, -289, -116]}, "c": {"300 K": [-543, -346, -162, -45], "600 K": [-634, -436, -243, -87], "900 K": [-688, -490, -294, -122]}}, "conductivity_over_relaxation_time_1e18_per_ohm_m_s": {"300 K": [0.042, 0.42, 4.2, 40], "600 K": [0.041, 0.41, 4.1, 40], "900 K": [0.041, 0.41, 4.0, 39]}, "conductivity_over_relaxation_time_by_axis_1e18_per_ohm_m_s": {"a": {"300 K": [0.036, 0.36, 3.6, 33], "600 K": [0.035, 0.35, 3.5, 33], "900 K": [0.034, 0.34, 3.4, 33]}, "c": {"300 K": [0.053, 0.53, 5.3, 53], "600 K": [0.053, 0.53, 5.3, 53], "900 K": [0.053, 0.53, 5.3, 53]}}, "fermi_level_above_the_conduction_band_bottom_eV": {"300 K": [-0.1, -0.04, 0.04, 0.24], "600 K": [-0.25, -0.13, 0.0, 0.24], "900 K": [-0.42, -0.24, -0.05, 0.22]}, "conductivity_mass_in_electron_masses": {"300 K": [0.68, 0.68, 0.68, 0.7], "600 K": [0.68, 0.68, 0.69, 0.71], "900 K": [0.69, 0.69, 0.7, 0.72]}, "seebeck_mass_in_electron_masses": {"300 K": [1.4, 1.4, 1.5, 1.5], "600 K": [1.5, 1.5, 1.5, 1.5], "900 K": [1.5, 1.5, 1.5, 1.5]}, "highest_power_factor_over_relaxation_time_1e10_W_per_m_K2_s": {"300 K": 11, "600 K": 31, "900 K": 56}, "doping_at_that_power_factor_per_cm3": {"300 K": 2e+20, "600 K": 4e+20, "900 K": 8e+20}, "seebeck_coefficient_at_that_power_factor_microvolt_per_K": {"300 K": -132, "600 K": -133, "900 K": -133}, "gap_of_these_bands_eV": 2.53}, "ground_state": {"method": "r²SCAN", "program": "dft", "energy_above_hull_meV_per_atom": 52, "magnetic_order": "none"}, "notes_on_the_results": {"notes": ["The bands have a gap of 2.53 eV, against a gap of 2.53 eV without spin–orbit coupling.", "Within 0.3 eV of their bottom, the conduction bands have minima at the zone-boundary point k = (0.5, 0, 0.5) (3 valleys). Here k is in the reciprocal axes of the conventional cell. Valleys with a barrier of under 15 meV between them count as one.", "The remaining notes are on the crystal's structure and ground state.", "The crystal lies 52 meV per atom above another structure of this formula, a measured one (COD 2011885) in space group I-42d."]}, "run_times": {"this_property": ["r²SCAN+SOC single point with band energies, 2 runs (4 atoms, 196 k-points): 9 s (bands at 107 k-points) and 10 s (bands at 133 k-points) on 4 vCPUs (AMD EPYC).", "r²SCAN+SOC single point with band energies (4 atoms, 196 k-points, bands at 294 k-points): 7 s on 16 vCPUs (AMD EPYC).", "BoltzTraP2, band interpolation and Boltzmann transport (4 atoms, 3 bands, 494 irreducible k-points): 16 s on 4 vCPUs (AMD EPYC).", "BoltzTraP2, band interpolation and search for valleys (4 atoms, 3 bands, 494 irreducible k-points): 15 s on 4 vCPUs (AMD EPYC).", "Together these used 5.2 vCPU-minutes."]}}